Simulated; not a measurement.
{"material": "Mo(110) on Mo₂N(001) (anti-anatase structure)", "family": "metal films on conducting carbides and nitrides", "design": {"metal": "Mo(110)", "substrate": "Mo2N(001)"}, "interface": "Mo(110) on Mo₂N(001) (anti-anatase structure)", "metal_structure": "bcc", "model": "A clean film on a clean face, at 0 K. It is strained to a common cell with at least six of its atoms to a layer, and never to a smaller one or a multiple of that, even where the two lattices match, so it usually meets the face at many different sites. The work of adhesion is the work to part them, or twice the metal's surface energy if that is less. The contact angle follows from it by the Young–Dupré equation.", "method": "r²SCAN+rVV10 with PAW at 450 eV, in the DFT code. The learned potential PET-MAD searched for the face's reconstruction and the film's placing, and DFT relaxed the lowest that it found, with the ceramic's lower half held and the film's outer layers rigid. There is no dipole correction. Each material's crystal and surface energy, and an insulator's band edges, were calculated once beforehand, and aren't among this design's timed runs.", "check_against_measurements": {"summary": "The work of adhesion was compared with published wetting, mostly read at second hand (Samsonov 1980, Xiao 1996, Nicholas 1998, Frage 2002, and others). Nearly all is of liquid drops, whose works were divided by 0.78, the median ratio of the liquids' measured tensions to the calculated surface energies. Only six pairs on these crystals were scored, too few for a verdict. Changes between Ag, Cu, Co and Ni on TiN were 0.89 J/m² off, against 1.68 for predicting none. The one change of substrate was 2.7 J/m² off, against a single doubtful angle for Co on ZrN, so the least change is supported only for a change of metal. On TiN and TiC, Ag, Cu, Co and Sn came out 0.5 to 1.2 J/m² too high. Pairs that reacted in the laboratory or were disputed were left out, though some are allowed here, such as Co on TiC. The angle was not scored, and the height is unchecked. Those six are all on the rock salt structure. Two that were found later, Cu on Mo₂C and Ag on Ti₂SnC, were missed by 0.1 and 0.2 J/m². The second was calculated to wet fully, so its value is just twice silver's surface energy. The other structures are unchecked, as are films of Sb, Bi and compounds.", "properties": {"work of adhesion": {"bar": "missed, with an error in a change of 1.30 J/m² where at most 0.45 was allowed, on 4 independent changes where 8 were needed", "least_change_taken_as_resolved": "1.5 J/m²"}}}, "work_of_adhesion_J_per_m2": 4.32, "work_to_part_J_per_m2": 4.32, "work_to_part_before_sides_relax_J_per_m2": 5.32, "work_to_part_by_PET_MAD_J_per_m2": 3.8, "contact_angle_degrees": 74, "metal_surface_energy_J_per_m2": 3.37, "ceramic_surface_energy_mean_of_both_faces_J_per_m2": 2.3, "first_layer_above_highest_ceramic_atom_angstrom": 2.17, "first_layer_to_nearest_ceramic_atom": {"Mo–Mo": {"least_angstrom": 2.5, "mean_angstrom": 2.66}, "Mo–N": {"least_angstrom": 2.17, "mean_angstrom": 3.0}}, "in_the_top_angstrom_of_a_cell_of_the_bare_face": "1 N and 2 Mo", "area_angstrom2": 54.1, "film_principal_strains": [0.0135, -0.0445], "angle_as_laid_between_film_shortest_in_plane_bond_and_face_shortest_repeat_degrees": 36.9, "k_mesh": [6, 2, 1], "crystals": ["Mo₂N is indexed in I41/amd, with a = 4.248 Å, c = 7.903 Å, as DFT relaxed it. It started from the Crystallography Open Database's entry 1541975, which PET-MAD relaxed first."], "structure_relaxed_by_PET_MAD": {"cell_angstrom": [[4.248, 0.0, 0.0], [0.0, 12.743, 0.0], [0.0, 0.0, 30.271]], "elements": ["Mo", "Mo", "Mo", "N", "N", "N", "Mo", "Mo", "Mo", "Mo", "Mo", "Mo", "N", "N", "N", "Mo", "Mo", "Mo", "Mo", "Mo", "Mo", "N", "N", "N", "Mo", "Mo", "Mo", "Mo", "Mo", "Mo", "N", "N", "N", "Mo", "Mo", "Mo", "Mo", "Mo", "Mo", "N", "N", "N", "Mo", "Mo", "Mo", "Mo", "Mo", "Mo", "N", "N", "N", "Mo", "Mo", "Mo", "Mo", "Mo", "Mo", "Mo", "Mo", "Mo", "Mo", "Mo", "Mo", "Mo", "Mo", "Mo", "Mo", "Mo", "Mo", "Mo", "Mo", "Mo", "Mo", "Mo", "Mo", "Mo", "Mo", "Mo", "Mo", "Mo", "Mo", "Mo", "Mo", "Mo", "Mo", "Mo"], "positions_angstrom": [[0.012, 0.001, 5.77], [0.012, 4.249, 5.77], [0.012, 8.496, 5.77], [4.247, 2.123, 5.5], [4.247, 6.371, 5.5], [4.247, 10.618, 5.5], [2.124, 2.125, 5.861], [2.124, 6.373, 5.861], [2.124, 10.621, 5.861], [2.127, 12.741, 7.546], [2.127, 4.246, 7.546], [2.127, 8.494, 7.546], [4.247, 12.742, 7.765], [4.247, 4.247, 7.765], [4.247, 8.495, 7.765], [4.241, 2.124, 7.66], [4.241, 6.371, 7.66], [4.241, 10.619, 7.66], [2.124, 2.124, 9.612], [2.124, 6.372, 9.612], [2.124, 10.619, 9.612], [2.124, 0.0, 9.722], [2.124, 4.248, 9.722], [2.124, 8.496, 9.722], [0.0, 0.0, 9.832], [0.0, 4.248, 9.832], [0.0, 8.496, 9.832], [0.001, 2.126, 11.484], [-0.002, 6.365, 11.477], [-0.001, 10.628, 11.476], [2.12, 2.111, 11.721], [2.118, 6.349, 11.693], [2.12, 10.615, 11.694], [2.124, 0.006, 11.818], [2.123, 4.225, 11.818], [2.112, 8.487, 11.814], [4.235, 0.027, 13.746], [4.235, 4.21, 13.742], [4.232, 8.49, 13.52], [0.002, 2.114, 13.551], [-0.02, 6.336, 13.53], [-0.02, 10.634, 13.529], [2.148, 2.112, 13.883], [2.112, 6.333, 13.808], [2.112, 10.642, 13.809], [2.114, 12.6, 15.714], [2.112, 4.384, 15.714], [2.084, 8.488, 15.65], [-0.035, -0.035, 15.842], [-0.036, 4.268, 15.84], [-0.058, 8.489, 15.626], [4.388, 2.117, 15.698], [4.24, 6.421, 15.624], [4.24, 10.554, 15.622], [4.1, 2.108, 18.318], [6.244, 3.571, 18.162], [4.148, 5.127, 17.902], [6.3, 6.794, 17.829], [4.18, 8.481, 17.768], [6.299, 10.173, 17.832], [4.144, 11.833, 17.907], [6.242, 0.643, 18.171], [4.129, 0.467, 20.365], [6.247, 2.106, 20.428], [4.13, 3.747, 20.362], [6.263, 5.33, 20.241], [4.149, 6.898, 20.163], [6.275, 8.479, 20.127], [4.148, 10.06, 20.164], [6.261, 11.625, 20.245], [4.135, 2.105, 22.548], [6.259, 3.698, 22.548], [4.135, 5.291, 22.548], [6.259, 6.884, 22.548], [4.135, 8.476, 22.548], [6.259, 10.069, 22.548], [4.135, 11.662, 22.548], [6.259, 0.512, 22.548], [4.135, 0.512, 24.771], [6.259, 2.105, 24.771], [4.135, 3.698, 24.771], [6.259, 5.291, 24.771], [4.135, 6.884, 24.771], [6.259, 8.476, 24.771], [4.135, 10.069, 24.771], [6.259, 11.662, 24.771]]}, "structure_relaxed_by_DFT": {"cell_angstrom": [[4.248, 0.0, 0.0], [0.0, 12.743, 0.0], [0.0, 0.0, 30.271]], "elements": ["Mo", "Mo", "Mo", "N", "N", "N", "Mo", "Mo", "Mo", "Mo", "Mo", "Mo", "N", "N", "N", "Mo", "Mo", "Mo", "Mo", "Mo", "Mo", "N", "N", "N", "Mo", "Mo", "Mo", "Mo", "Mo", "Mo", "N", "N", "N", "Mo", "Mo", "Mo", "Mo", "Mo", "Mo", "N", "N", "N", "Mo", "Mo", "Mo", "Mo", "Mo", "Mo", "N", "N", "N", "Mo", "Mo", "Mo", "Mo", "Mo", "Mo", "Mo", "Mo", "Mo", "Mo", "Mo", "Mo", "Mo", "Mo", "Mo", "Mo", "Mo", "Mo", "Mo", "Mo", "Mo", "Mo", "Mo", "Mo", "Mo", "Mo", "Mo", "Mo", "Mo", "Mo", "Mo", "Mo", "Mo", "Mo", "Mo"], "positions_angstrom": [[0.012, 0.001, 5.77], [0.012, 4.249, 5.77], [0.012, 8.496, 5.77], [4.247, 2.123, 5.5], [4.247, 6.371, 5.5], [4.247, 10.618, 5.5], [2.124, 2.125, 5.861], [2.124, 6.373, 5.861], [2.124, 10.621, 5.861], [2.127, 12.741, 7.546], [2.127, 4.246, 7.546], [2.127, 8.494, 7.546], [4.247, 12.742, 7.765], [4.247, 4.247, 7.765], [4.247, 8.495, 7.765], [4.241, 2.124, 7.66], [4.241, 6.371, 7.66], [4.241, 10.619, 7.66], [2.124, 2.124, 9.612], [2.124, 6.372, 9.612], [2.124, 10.619, 9.612], [2.124, 0.0, 9.722], [2.124, 4.248, 9.722], [2.124, 8.496, 9.722], [0.0, 0.0, 9.832], [0.0, 4.248, 9.832], [0.0, 8.496, 9.832], [-0.002, 2.124, 11.534], [-0.001, 6.36, 11.521], [-0.002, 10.63, 11.52], [2.122, 2.125, 11.749], [2.121, 6.366, 11.699], [2.121, 10.628, 11.699], [2.12, 0.019, 11.801], [2.119, 4.23, 11.801], [2.118, 8.496, 11.789], [4.237, 0.014, 13.553], [4.238, 4.236, 13.551], [4.232, 8.497, 13.519], [0.003, 2.125, 13.621], [0.002, 6.369, 13.586], [0.002, 10.626, 13.584], [2.14, 2.121, 13.896], [2.128, 6.377, 13.802], [2.128, 10.61, 13.802], [2.119, 12.616, 15.665], [2.12, 4.373, 15.665], [2.112, 8.495, 15.648], [-0.012, -0.038, 15.632], [-0.012, 4.284, 15.631], [-0.013, 8.494, 15.638], [4.317, 2.124, 15.803], [4.259, 6.45, 15.684], [4.259, 10.537, 15.681], [4.2, 2.119, 18.298], [6.327, 3.586, 18.106], [4.216, 5.117, 17.888], [6.347, 6.787, 17.84], [4.223, 8.492, 17.804], [6.347, 10.197, 17.84], [4.216, 11.866, 17.889], [6.327, 0.652, 18.108], [4.209, 0.481, 20.333], [6.328, 2.12, 20.392], [4.209, 3.759, 20.332], [6.336, 5.334, 20.211], [4.214, 6.91, 20.157], [6.338, 8.492, 20.114], [4.214, 10.073, 20.157], [6.336, 11.648, 20.212], [4.209, 2.12, 22.507], [6.333, 3.713, 22.507], [4.209, 5.306, 22.507], [6.333, 6.898, 22.507], [4.209, 8.491, 22.507], [6.333, 10.084, 22.507], [4.209, 11.677, 22.507], [6.333, 0.527, 22.507], [4.209, 0.527, 24.73], [6.333, 2.12, 24.73], [4.209, 3.713, 24.73], [6.333, 5.306, 24.73], [4.209, 6.898, 24.73], [6.333, 8.491, 24.73], [4.209, 10.084, 24.73], [6.333, 11.677, 24.73]]}, "run_times": ["search of a film's placings with PET-MAD (86 atoms): 41 s on 16 vCPUs (Intel Xeon).", "r²SCAN+rVV10 relaxation of a slab, 5 runs (32 to 86 atoms): 19 to 479 s each on 16 vCPUs (AMD EPYC, Intel Xeon)."]}